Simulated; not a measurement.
{"formula": "Sr3InN", "space_group": "Pm-3m", "property": "optical response and colour of a metal", "method": {"name": "r²SCAN+rVV10", "program": "dft", "known_error": "In our tests on 21 metals, its reflectance near 633 nm missed the measured one by 4 percentage points in the median, but by 19 to 28 in copper, TiN and AuAl₂, and in an earlier test by 38 in VN."}, "notes": ["The spectrum is that of independent particles, without local fields or spin–orbit coupling. The free electrons' damping isn't calculated, but taken as 0.1 eV. The transitions between bands are smeared by 0.1 eV, and their lifetimes, which would smooth peaks and dips, are left out.", "A reflectance is a flat surface's at normal incidence, and the colour is that of its mirror reflection in daylight. They and ε are means over polarisations. The film is free-standing and has that mean ε, and the sunlight is AM1.5G. The sphere is far smaller than the wavelength, and a value for a range is a mean over photon energy. The dip is the lowest clear local minimum from 390 to 750 nm, and its place is only rough.", "These are the figures of the magnetic order that is given, and can change much with that order. The plasma energy and colour can be far off if the moments are false. Its magnetic order, with its orbitals, has less symmetry than the structure, and so adds to any difference between polarisations. Domains, or warmth, would average that part out.", "The lowest plasmon is taken as the first energy at which ε₁ rises through zero with an ε₂ under 2, or under 5 if that zero is sharp. The strongest peak of energy loss can lie far higher.", "The remaining notes are on the crystal's structure and ground state.", "r²SCAN+rVV10 can give a metal moments that are too large, or that the real one lacks, and can choose the wrong order."], "caution": "The crystal's structure or ground state is in some doubt; see the notes after the results.", "values": {"unscreened_plasma_energy_of_free_electrons_eV": 2.03, "polarisation_of_plasmon_and_onset": "in the direction in which the crystal conducts best", "lowest_plasmon_eV": 6.7, "interband_onset_eV": null, "reflectance_percent": {"450 nm": 25, "550 nm": 24, "633 nm": 26, "650 nm": 26}, "permittivity_at_633_nm": {"ε1": 3.3, "ε2": 5.8}, "dip_in_reflectance": {"wavelength_nm": 500, "reflectance_percent": 22}, "interband_ε2": {"0.5 eV": 23, "0.75 eV": 11, "1 eV": 11, "1.25 eV": 9.1, "1.5 eV": 5.6, "2 eV": 5.8, "3 eV": 6.4, "5 eV": 5.2}, "colour_CIELAB": {"L*": 56, "a*": 5, "b*": -1, "C*": 5}, "sunlight_absorbed_by_an_opaque_piece_percent": 66, "daylight_through_a_10_nm_film_percent": 60, "width_of_hyperbolic_range_eV": null, "absorption_of_a_small_sphere_in_water_um2_per_um3": {"400 to 700 nm": 16, "700 to 1350 nm": 14}, "mean_interband_ε2_from_800_to_2500_nm": 11}, "structure": {"cell": {"a": 5.256}, "sites": [["Sr", "3c", 0, 0.5, 0.5], ["In", "1a", 0, 0, 0], ["N", "1b", 0.5, 0.5, 0.5]], "relaxed_in": "r²SCAN+rVV10", "starting_structure": "a calculated one from the Alexandria database"}, "ground_state": {"method": "r²SCAN+rVV10", "program": "dft", "energy_above_hull_meV_per_atom": 52, "magnetic_order": "antiferromagnetic"}, "notes_on_the_results": {"notes": ["The free electrons' plasma energy is 2.03 eV (2.4 along a, 2.4 along b and 1.1 along c). The plasmon is given for light polarised in the direction in which the crystal conducts best. That polarisation's ε₁ first rises through zero at 1.40 eV, but with an ε₂ of 6.0 that is too damped to count as a plasmon. The lowest zero that is sharp, or has little loss, is the plasmon at 6.70 eV.", "Up to 8 eV, the mean ε₂ of the transitions between bands has local peaks of 11 at 3.6 eV, 5.8 at 4.9 eV and 2.9 at 7.6 eV. For light polarised in the direction in which the crystal conducts best, the ε₂ of the transitions between bands is already over 1 at 0.3 eV, the lowest energy that is looked at, so no onset is given. A clear window, in which it stays under 1 just above the plasmon, is looked for only where the plasmon lies under 5 eV.", "At 633 nm, depending on the polarisation, the reflectance runs from 23 to 32%, a contrast of 9 points.", "Between 0.5 and 5 eV, a small sphere of it in water absorbs with its most prominent peak at 4.30 eV, where its cross-section for each volume is 80 μm² per μm³ and ε is −1.2 + 4.0i. The sphere's plasmon needs ε₁ near −3.5 and a small ε₂.", "From 0.3 eV, the lowest energy that is looked at, to 1.24 eV, ε₁ is negative for one polarisation and positive for another, and that is the widest of several such stretches. But to count as hyperbolic it has to be larger in size than ε₂ in both, and no such range is 0.05 eV wide. Within that stretch it comes nearest at 0.60 eV, where ε is −23 + 20i along a and 11 + 16i along c.", "The order of its spins splits polarisations that the structure makes alike, so its contrast between polarisations and any hyperbolic range may owe something to that order, and aren't given as values.", "The remaining notes are on the crystal's structure and ground state.", "In its magnetic order, a distortion strains the crystal by up to 1.2%, which is averaged out in the structure that is given."]}, "run_times": {"this_property": ["r²SCAN+rVV10 single point with independent-particle optics (10 atoms, 294 k-points, 147-point k-mesh for the optics, 158 bands, k·p interpolation between the k-points, spin-polarised): 51 s on 16 vCPUs (AMD EPYC)."]}}